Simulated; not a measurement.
{"formula": "RbNa2VS4", "space_group": "I-42m", "property": "band gap", "method": {"name": "HSE06, without phonons or spin–orbit coupling, but for the values that name the coupling", "program": "dft", "known_error": "We have no test on such crystals, and in our tests on other compounds of early transition metals HSE06 was usually wider than the measured gap, mostly an edge of absorption, by 0.4 to 1.0 eV."}, "notes": ["Coordinates of k are in the reciprocal axes of the conventional cell."], "values": {"band_gap_eV": 2.41, "gap_type": "direct", "valence_top_at": "zone-boundary point k = (0, 0, 1)", "conduction_bottom_at": "zone-boundary point k = (0, 0, 1)", "least_direct_gap_eV": 2.41, "band_gap_with_spin_orbit_eV": 2.4}, "structure": {"cell": {"a": 7.078, "c": 8.362}, "sites": [["Rb", "2a", 0, 0, 0], ["Na", "4d", 0, 0.5, 0.25], ["V", "2b", 0, 0, 0.5], ["S", "8i", 0.1777, 0.1777, 0.3548]], "relaxed_in": "r²SCAN+rVV10", "starting_structure": "a calculated one from the Alexandria database"}, "ground_state": {"method": "r²SCAN+rVV10", "program": "dft", "energy_above_hull_meV_per_atom": 37, "band_gap_eV": 1.62, "magnetic_order": "none"}, "notes_on_the_results": {"notes": ["The gap with spin–orbit coupling is HSE06's, less the 0.01 eV that the coupling takes from the gap in r²SCAN on this structure."]}, "run_times": {"this_property": ["HSE06 single point with band energies (8 atoms, 75 k-points, bands at 4 k-points): 23 s on 16 vCPUs (Intel Xeon).", "r²SCAN single point, 2 runs (8 atoms): 8 s (75 k-points) and 9 s (192 k-points) on 4 vCPUs (Intel Xeon).", "r²SCAN single point with band energies, 2 runs (8 atoms, 75 k-points): 7 s (bands at 3 k-points) and 13 s (bands at 36 k-points) on 4 vCPUs (Intel Xeon).", "r²SCAN+SOC single point with band energies (8 atoms, 75 k-points, with a search for the band edges over many further k-points): 24 s on 16 vCPUs (Intel Xeon).", "Together these used 15 vCPU-minutes.", "Of these, the runs added for a study of the band edges with spin–orbit coupling (methods run: r²SCAN, r²SCAN+SOC) used 8.9 vCPU-minutes.", "A calculation may also rest on runs that weren't added for it."]}}